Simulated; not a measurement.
{"formula": "Ti(SeO3)2", "space_group": "P2_1/c", "property": "band gap under pressure", "method": {"name": "r²SCAN, from cells of slightly less and more volume with the shape and atoms relaxed, at 0 K", "program": "dft", "known_error": "In our tests of r²SCAN on nine mostly stiff crystals without moments, the gap's dE/d ln V was on average 1.0 eV from the measured one and its dE/dP 7 meV per GPa, though a soft crystal's error per GPa can be many times that."}, "notes": ["The remaining notes are on the crystal's structure and ground state.", "The gap in r²SCAN is typically 20 to 30% too narrow, by our tests."], "caution": "Some of these results are doubtful; see the notes after them.", "values": {"gap_slope_with_pressure_meV_per_GPa": null, "gap_slope_with_log_volume_eV": null, "least_direct_gap_slope_with_log_volume_eV": null, "hydrostatic_bulk_modulus_GPa": 37.2}, "structure": {"cell": {"a": 4.772, "b": 8.333, "c": 6.846, "beta": 110.92}, "sites": [["Ti", "2a", 0, 0, 0], ["Se", "4e", 0.3655, 0.1419, 0.6786], ["O", "4e", 0.1003, 0.053, 0.7526], ["O", "4e", 0.26, 0.1615, 0.1715], ["O", "4e", 0.3342, 0.6538, 0.5931]], "relaxed_in": "r²SCAN", "starting_structure": "a measured one from the Crystallography Open Database"}, "ground_state": {"method": "r²SCAN", "program": "dft", "energy_above_hull_meV_per_atom": 0, "band_gap_eV": 2.93, "magnetic_order": "none"}, "notes_on_the_results": {"notes": ["With 2% less and more volume (steps of 0.02 in ln V), and the shape and atoms relaxed, the pressure changes by +0.82 and −0.66 GPa, which is a bulk modulus of 37.2 GPa. Each 1% of volume changes a by 0.33%, b by 0.19% and c by 0.69%, and the angles too.", "The r²SCAN gap changes by −5 meV when squeezed and by −12 meV when stretched. Those make no single slope. The squeezed side alone gives a dE/d ln V of 0.27 eV and the stretched side −0.60, and neither counts as a result.", "The least direct gap changes by −30 meV when squeezed and by +21 meV when stretched. Those make no single slope. The squeezed side alone gives a dE/d ln V of 1.48 eV and the stretched side 1.03, and neither counts as a result."]}, "run_times": {"this_property": ["r²SCAN relaxation in a fixed cell, 9 runs (18 atoms, 168 k-points): from 13 s (2 steps) to 30 s (6 steps) on 16 vCPUs (AMD EPYC), summing to 3.1 min.", "r²SCAN single point with band energies, 3 runs (18 atoms, 40 k-points): from 9 s to 10 s (both of those: bands at 69 k-points) on 16 vCPUs (AMD EPYC), summing to 29 s.", "Together these used 58 vCPU-minutes."]}}